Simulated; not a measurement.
{"formula": "Rh2Al5", "space_group": "P6_3/mmc", "property": "vacancy", "of": {"defect": "Rh vacancy", "site": ["Rh", "2c", "1/3", "2/3", 0.25], "charge": 0}, "method": {"name": "r²SCAN supercell, relaxed in a fixed cell", "program": "dft", "known_error": "In 25 pure metals the vacancy's energy was 0.3 eV from the measured one on average and up to 1.1 eV off; no alloy or metallic compound was checked, and of magnetic compounds only two oxides, whose O vacancies were 0.3 and 0.9 eV too high."}, "notes": ["It is in a supercell of 84 atoms that repeats every 11.1 Å.", "In the compound the chemical potential of Rh is at most its element's, and wherever it is lower, the vacancy costs less by as much.", "An element's sites are numbered in the order in which the structure lists them."], "structure": {"cell": {"a": 7.898, "c": 7.837}, "sites": [["Rh", "2c", "1/3", "2/3", 0.25], ["Rh", "6h", 0.8702, 0.7404, 0.25], ["Al", "2a", 0, 0, 0], ["Al", "6h", 0.5282, 0.0564, 0.25], ["Al", "12k", 0.192, 0.384, 0.0596]], "relaxed_in": "r²SCAN", "starting_structure": "a calculated one from the Materials Project"}, "values": {"formation_energy_with_its_atom_put_in_its_element_eV": 3.02, "the_same_with_no_atom_moved_eV": 3.58, "element_as": "fcc Rh (space group Fm-3m)", "change_of_net_moment_muB": 0.0}, "ground_state": {"method": "r²SCAN", "program": "dft", "energy_above_hull_meV_per_atom": 0, "magnetic_order": "none"}, "notes_on_the_results": {"notes": ["Of the sites that DFT relaxed, the cheapest is Rh1.", "Relaxing moves the nearest atoms: 9 Al by between 0.16 Å inwards and 0.06 Å outwards.", "A learned potential (PET-OMat) gave DFT its first guesses, and found no other low minimum by pushing the atoms around this vacancy. Also relaxed: Rh2, 0.67 eV higher (its largest move is Al's 0.16 Å)."]}, "run_times": {"this_property": ["The learned potential PET-OMat, relaxations of a supercell with a vacancy (83 atoms, 2 defect positions): 34 s on 16 vCPUs (Intel Xeon).", "r²SCAN relaxation in a fixed cell, 3 runs (3×3×3 k-mesh): from 4.1 min (83 atoms, 3 steps) to 11 min (84 atoms, 4 steps) on 16 vCPUs, summing to 24 min.", "r²SCAN single point, 8 runs: from 69 s (83 atoms, 3×3×3 k-mesh) to 9.1 min (83 atoms, 3×3×3 k-mesh, spin-polarised) on 16 vCPUs, summing to 40 min.", "r²SCAN single point (28 atoms, 81 k-points): 32 s on 4 vCPUs (Intel Xeon).", "Together these used 17 vCPU-hours.", "Its runs, timed or not, include those on the perfect crystal, but not any shared ones behind its element's energy."]}}